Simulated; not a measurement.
{"formula": "Ca5Au2Ga", "space_group": "I4/mcm", "property": "optical response and colour of a metal", "method": {"name": "r²SCAN", "program": "dft", "known_error": "In our tests on 21 metals, its reflectance near 633 nm missed the measured one by 4 percentage points in the median, but by 19 to 28 in copper, TiN and AuAl₂, and in an earlier test by 38 in VN."}, "notes": ["The spectrum is that of independent particles, without local fields or spin–orbit coupling. The free electrons' damping isn't calculated, but taken as 0.1 eV. The transitions between bands are smeared by 0.1 eV, and their lifetimes, which would smooth peaks and dips, are left out.", "A reflectance is a flat surface's at normal incidence, and the colour is that of its mirror reflection in daylight. They and ε are means over polarisations. The film is free-standing and has that mean ε, and the sunlight is AM1.5G. The sphere is far smaller than the wavelength, and a value for a range is a mean over photon energy. The dip is the lowest clear local minimum from 390 to 750 nm, and its place is only rough.", "r²SCAN puts the filled d bands of Au too high, so any transitions from them begin too low, in a true metal by some tenths of an eV.", "The lowest plasmon is taken as the first energy at which ε₁ rises through zero with an ε₂ under 2, or under 5 if that zero is sharp. The strongest peak of energy loss can lie far higher. Over 8 eV ε₁ often grazes zero, so the plasmon can be many eV wide, and another zero could have counted. Its energy hasn't been tested against measurement."], "values": {"unscreened_plasma_energy_of_free_electrons_eV": 2.59, "polarisation_of_plasmon_and_onset": "none, as they are those of the mean ε", "lowest_plasmon_eV": 10.55, "interband_onset_eV": null, "reflectance_percent": {"450 nm": 66, "550 nm": 63, "633 nm": 65, "650 nm": 65}, "permittivity_at_633_nm": {"ε1": -8.8, "ε2": 11}, "dip_in_reflectance": {"wavelength_nm": 570, "reflectance_percent": 62}, "interband_ε2": {"0.5 eV": 75, "0.75 eV": 41, "1 eV": 30, "1.25 eV": 26, "1.5 eV": 19, "2 eV": 11, "3 eV": 2.7, "5 eV": 4.5}, "plasmonic_quality_−ε1/ε2_at_633_nm": 0.78, "colour_CIELAB": {"L*": 84, "a*": -1, "b*": -2, "C*": 2}, "sunlight_absorbed_by_an_opaque_piece_percent": 34, "daylight_through_a_10_nm_film_percent": 38, "width_of_hyperbolic_range_eV": 0.0, "absorption_of_a_small_sphere_in_water_um2_per_um3": {"400 to 700 nm": 44, "700 to 1350 nm": 5.8}, "mean_interband_ε2_from_800_to_2500_nm": 35}, "structure": {"cell": {"a": 7.898, "c": 14.493}, "sites": [["Ca", "4c", 0, 0, 0], ["Ca", "16l", 0.1708, 0.6708, 0.1433], ["Au", "8h", 0.3723, 0.8723, 0], ["Ga", "4a", 0, 0, 0.25]], "relaxed_in": "r²SCAN", "starting_structure": "a calculated one from the Alexandria database"}, "ground_state": {"method": "r²SCAN", "program": "dft", "energy_above_hull_meV_per_atom": 0, "magnetic_order": "none"}, "notes_on_the_results": {"notes": ["The free electrons' plasma energy is 2.59 eV (2.6 across c and 2.5 along c). The mean ε₁ first rises through zero at 3.71 eV, but with an ε₂ of 2.7 that is too damped to count as a plasmon. With such a loss a zero counts only if its width is under a fifth of its energy, and this one's width is 2.16 eV. The lowest zero that is sharp, or has little loss, is the plasmon at 10.55 eV.", "Up to 8 eV, the mean ε₂ of the transitions between bands has a local peak of 5.4 at 5.7 eV. It is already over 1 at 0.3 eV, the lowest energy that is looked at, so no onset is given. A clear window, in which it stays under 1 just above the plasmon, is looked for only where the plasmon lies under 5 eV.", "Between 0.5 and 5 eV, a small sphere of it in water absorbs with its most prominent peak at 3.10 eV, where its cross-section for each volume is 143 μm² per μm³ and ε is −3.0 + 2.1i for the polarisation that absorbs most. The sphere's plasmon needs ε₁ near −3.5 and a small ε₂.", "From 5.61 eV to 5.67 eV, ε₁ is negative for one polarisation and positive for another, and that is the widest of several such stretches. But to count as hyperbolic it has to be larger in size than ε₂ in both, and no such range is 0.05 eV wide. Within that stretch it comes nearest at 5.64 eV, where ε is −0.13 + 5.4i across c and 0.15 + 5.1i along c."]}, "run_times": {"this_property": ["r²SCAN single point with independent-particle optics (16 atoms, 147 k-points, 276 bands, k·p interpolation between the k-points): 3.3 min on 4 vCPUs (AMD EPYC)."]}}